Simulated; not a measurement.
{"formula": "C24H30N4NiO2", "space_group": "P-1", "property": "spin–orbit splittings at the band edges", "method": {"name": "r²SCAN with spin–orbit coupling", "program": "dft", "known_error": "In our tests on 11 semiconductors with no atom heavier than tellurium, r²SCAN's split-off energies were typically 5% under the measured ones (in Carrier and Wei, arXiv:cond-mat/0403409), while its gaps are usually too narrow, and its spin splittings have had only one test against measurement (Sakano et al., arXiv:1205.3005)."}, "notes": ["The bands, and so the gap, were made self-consistent with spin–orbit coupling, with no atom moved.", "The crystal has an inversion, which with time reversal keeps every level twofold, so no band's spins are split.", "Coordinates of k are in the reciprocal axes of the conventional cell.", "The remaining notes are on the crystal's structure and ground state.", "In a crystal of molecules, the gap in r²SCAN+rVV10 was typically 35 to 45% narrower than by G₀W₀ in our tests."], "structure": {"cell": {"a": 5.976, "b": 9.232, "c": 10.243, "alpha": 81.23, "beta": 77.52, "gamma": 82.41}, "sites": [["N", "2i", 0.2381, 0.8419, 0.0117], ["N", "2i", 0.3857, 0.8009, 0.8938], ["H", "2i", 0.01, 0.6572, 0.9684], ["H", "2i", 0.0754, 0.4893, 0.5922], ["H", "2i", 0.0935, 0.1744, 0.5108], ["H", "2i", 0.1307, 0.4885, 0.1728], ["H", "2i", 0.1954, -0.0115, 0.564], ["H", "2i", 0.222, 0.7282, 0.3391], ["H", "2i", 0.2749, 0.1801, 0.2093], ["H", "2i", 0.3448, 0.1333, 0.5825], ["H", "2i", 0.3389, 0.2693, 0.8987], ["H", "2i", 0.4246, 0.6231, 0.4992], ["H", "2i", 0.3763, 0.0678, 0.0808], ["H", "2i", 0.4358, 0.2307, 0.3619], ["H", "2i", 0.4703, 0.0192, 0.2362], ["H", "2i", 0.46, 0.399, 0.9638], ["H", "2i", 0.5098, 0.5954, 0.2138], ["Ni", "1a", 0, 0, 0], ["C", "2i", 0.0221, 0.568, 0.7853], ["C", "2i", 0.032, 0.1111, 0.7258], ["C", "2i", 0.1005, 0.6502, 0.8656], ["C", "2i", 0.1359, 0.5564, 0.6529], ["C", "2i", 0.1664, 0.7931, 0.2526], ["C", "2i", 0.1727, 0.1021, 0.5866], ["C", "2i", 0.2971, 0.7711, 0.1244], ["C", "2i", 0.2984, 0.7243, 0.8144], ["C", "2i", 0.3312, 0.6304, 0.6018], ["C", "2i", 0.4123, 0.7133, 0.6804], ["C", "2i", 0.4246, 0.1113, 0.1626], ["C", "2i", 0.4877, 0.333, 0.8812], ["O", "2i", 0.1129, 0.0251, 0.8189]], "relaxed_in": "r²SCAN+rVV10", "starting_structure": "a measured one from the Crystallography Open Database"}, "values": {"r²SCAN_gap_without_the_coupling_eV": 2.04, "r²SCAN_gap_with_the_coupling_eV": 2.04, "valence_top_at": "zone-boundary point k = (0, 0.5, 0)", "conduction_bottom_at": "zone-boundary point k = (0, 0, 0.5)", "valence_spin_splitting_meV": 0, "valence_spin_splitting_coefficient_α_eV_Å": 0, "conduction_spin_splitting_meV": 0, "conduction_spin_splitting_coefficient_α_eV_Å": 0}, "ground_state": {"method": "r²SCAN+rVV10", "program": "dft", "energy_above_hull_meV_per_atom": 182, "magnetic_order": "none"}, "notes_on_the_results": {"notes": ["Without the coupling, neither edge is a threefold level that lies clear of the other bands, so no split-off energy is given.", "The remaining notes are on the crystal's structure and ground state.", "Its volume ends 6% smaller than in the measured structure from which it began. The calculation leaves out thermal and zero-point expansion."]}, "run_times": {"this_property": ["r²SCAN single point, 2 runs (61 atoms): 8 s (20 k-points) and 16 s (80 k-points) on 16 vCPUs (AMD EPYC).", "r²SCAN single point with band energies, 3 runs (61 atoms, 20 k-points): from 8 s (bands at 15 k-points) to 21 s (bands at 84 k-points) on 16 vCPUs (AMD EPYC), summing to 43 s.", "r²SCAN+SOC single point with band energies (61 atoms, 20 k-points, with a search for the band edges over many further k-points): 32 s on 16 vCPUs (AMD EPYC).", "Together these used 26 vCPU-minutes."]}}